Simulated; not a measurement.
{"formula": "Fr3LaSb2O6", "space_group": "P-3m1", "property": "spin–orbit splittings at the band edges", "method": {"name": "r²SCAN with spin–orbit coupling", "program": "dft", "known_error": "In our tests on 11 semiconductors with no atom heavier than tellurium, r²SCAN's split-off energies were typically 5% under the measured ones (in Carrier and Wei, arXiv:cond-mat/0403409), while its gaps are usually too narrow, and its spin splittings have had only one test against measurement (Sakano et al., arXiv:1205.3005)."}, "notes": ["The bands, and so the gap, were made self-consistent with spin–orbit coupling, with no atom moved.", "The crystal has an inversion, which with time reversal keeps every level twofold, so no band's spins are split.", "The remaining notes are on the crystal's structure and ground state.", "Nearly all the compounds of Fr from which the hull is built are copies of like elements' compounds, so a missing competing phase is likelier than usual.", "The gap in r²SCAN is typically 20 to 30% too narrow, by our tests."], "values": {"r²SCAN_gap_without_the_coupling_eV": 3.36, "r²SCAN_gap_with_the_coupling_eV": 3.35, "valence_top_at": "L", "conduction_bottom_at": "Γ", "valence_spin_splitting_meV": 0, "valence_spin_splitting_coefficient_α_eV_Å": 0, "conduction_spin_splitting_meV": 0, "conduction_spin_splitting_coefficient_α_eV_Å": 0}, "structure": {"cell": {"a": 6.466, "c": 8.125}, "sites": [["Fr", "1a", 0, 0, 0], ["Fr", "2d", "1/3", "2/3", 0.3241], ["La", "1b", 0, 0, 0.5], ["Sb", "2d", "1/3", "2/3", 0.7812], ["O", "6i", 0.179, 0.821, 0.6708]], "relaxed_in": "r²SCAN", "starting_structure": "a guess, made by putting other elements into another crystal's structure, with its cell estimated from like compounds, by learned potentials and a fit to DFT's volumes"}, "ground_state": {"method": "r²SCAN", "program": "dft", "energy_above_hull_meV_per_atom": 0, "magnetic_order": "none"}, "notes_on_the_results": {"notes": ["Without the coupling, neither edge is a threefold level that lies clear of the other bands, so no split-off energy is given."]}, "run_times": {"this_property": ["r²SCAN+SOC single point with band energies (12 atoms, 36 k-points, with a search for the band edges over many further k-points): 3.7 min on 16 vCPUs (Intel Xeon)."]}}